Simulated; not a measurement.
{"formula": "W2Cr3Mn", "space_group": "R-3m", "property": "orbital make-up of the electronic states", "method": {"name": "r²SCAN, with Löwdin's projections of the states", "program": "our DFT code", "known_error": "In our tests on 61 crystals, our DFT code and VASP agreed within 0.05 eV on a centre and 1 point on a share nine times in ten, but another choice of orbitals often changes a share by 10 to 60% of itself, and typically moves a centre by 0.1 eV, or by 0.3 for an early metal's d and 0.7 for a metal's p."}, "notes": ["Our DFT code projects the states on free atoms' orbitals, made orthogonal by Löwdin's method, and our own script averages over energy, so counts and shares are approximate.", "A shell's centre is the mean energy of the middle 80% of its filled states, over all its element's atoms, and its marks are the means around their 10% and 90% points. Its count includes its share of the bonds, so a formally empty shell has one too.", "Energies are from the Fermi level, and states are counted down to −12 eV, or −17 for W 5d and Cr 3d. A shell may have gaps between its marks, so its centre is a mean and needn't be a level. Weight in a distant band can pull a mark far out, and the centre too.", "Densities of states are of both spins, and are converged to about 5%, except beside narrow peaks and in dips. Those at the Fermi level are averaged over about 0.1 eV, so beside a steep edge they take in its tail.", "The rest of the states lies in shells that aren't named, such as most elements' outer s, or in no orbital, as between the atoms. Most metals' empty p shells aren't projected on, so their neighbours' counts and shares take in part of that weight.", "These states are calculated without spin–orbit coupling, which would split W 5d.", "The remaining notes are on the crystal's structure and ground state.", "r²SCAN puts the magnetic metals Cr, Fe and Co too low in energy beside many of their compounds, so one that has been made can seem unstable, most of all where that element is among its competing phases.", "A non-collinear magnetic order, of which none was calculated, may be lower.", "r²SCAN can give a metal moments that are too large, or that the real one lacks, and can choose the wrong order."], "caution": "The crystal's structure or ground state is in some doubt; see the notes after the results.", "values": {"filled_shells": {"W 5d": {"electrons_per_atom": 4.9, "centre_eV": -2.75, "lower_mark_eV": -4.8, "upper_mark_eV": -0.7}, "Cr 3d": {"electrons_per_atom": 5.2, "centre_eV": -2.32, "lower_mark_eV": -4.5, "upper_mark_eV": -0.6}, "Mn 3d": {"electrons_per_atom": 5.7, "centre_eV": -2.68, "lower_mark_eV": -4.6, "upper_mark_eV": -0.6}}, "states_at_the_fermi_level_per_eV_per_atom": 0.82, "mean_states_per_eV_per_atom_in_ranges_from_the_fermi_level": {"−1.5 to 0 eV": 0.84, "−0.3 to 0 eV": 0.89, "0 to 0.3 eV": 0.93, "0 to 1.5 eV": 1.09}, "shares_at_the_fermi_level_percent": {"Cr 3d": 49, "W 5d": 28, "Mn 3d": 16, "the rest": 7}, "states_at_the_fermi_level_per_eV_per_atom_of_its_element": {"W 5d": 0.7, "Cr 3d": 0.8, "Mn 3d": 0.79}}, "structure": {"cell": {"a": 4.707, "c": 12.168}, "sites": [["W", "6c", 0, 0, 0.3781], ["Cr", "9d", 0.5, 0, 0.5], ["Mn", "3a", 0, 0, 0]], "relaxed_in": "r²SCAN", "starting_structure": "a calculated one from the Alexandria database"}, "ground_state": {"method": "r²SCAN", "program": "our DFT code", "energy_above_hull_meV_per_atom": 234, "magnetic_order": "antiferromagnetic", "kind_of_order_is_decided_in_this_method": false}, "notes_on_the_results": {"notes": ["Within 1.5 eV of the Fermi level the density of states, per eV and atom and averaged over about 0.1 eV, is highest (1.63) at the upper end of that range. Within 1.5 eV of the Fermi level it is lowest (0.46) at −1.20 eV.", "The remaining notes are on the crystal's structure and ground state.", "The magnetic order is undecided, since the lowest states are too close to rank with confidence.", "In its magnetic order, a distortion strains the crystal by up to 0.4%, which is averaged out in the structure that is given."]}, "run_times": {"this_property": ["Our DFT code, r²SCAN single point with density of states (12 atoms, 336 k-points, 1,960-point k-mesh for the density of states, spin-polarised): 83 s on 16 vCPUs (AMD EPYC)."]}}